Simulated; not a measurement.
{"film": "amorphous In–Zn oxide (In:Zn = 5:1)", "defect": "one added F", "series": "Added F atoms in amorphous In–Zn oxide (In:Zn = 5:1), from site to site", "method": "Plane-wave PAW DFT in our DFT code, at the one k-point (¼, ¼, ¼) and at the film's own fixed lattice. r²SCAN found the structures, with the middle of a smooth cutoff at 330 eV in the searches and then at 540 eV. HSE06, DD-PBE0 and HISS are single points at those structures, at 510 eV. DD-PBE0 has 1/ε∞ = 0.244 of exact exchange, by the film's calculated ε∞, and HISS is a double range-separated hybrid. An even number of electrons was relaxed without spin, and then tested for a lower magnetic state in r²SCAN, but not in the hybrids. \"HSE06, relaxed\" is no single point, but has each structure converged again in HSE06. At each charge DFT relaxed starting structures about the site. Where a first round of those gave a form of the wanted sort, with an even number of electrons, a learned potential proposed more. The lowest form of that sort was taken, which needn't be the lowest in the cell. Where hops were searched, it then settled, step by step, into any lower minimum that it reaches with its charge kept, either over less than 0.2 eV or, if that minimum is no hop away, by a way no higher than its lowest hop. The film wasn't annealed about it. Only the ion F⁻ was searched, between the film's atoms or in the place of an O that it pushes out. The first starts lay within about 3.5 Å of the chosen O, and were followed wherever they relaxed to. A formation energy has the Fermi level at the same method's conduction edge, counts F from ½F₂ at rest, and has Kumagai and Oba's correction for a charge's images. The edges are from a 2×2×2 mesh through Γ. Electrons that spread over more than a quarter of the atoms are the band's, and give no value. Atoms' charges and spins, lengths and harmonic wavenumbers are r²SCAN's, the last with all but the defect's own atoms held. A free energy adds the ideal gases, those atoms' modes and an O₂'s spin states, less the chosen O's three modes for each O of the film that those atoms include or replace, and no other change in the film's vibrations or edges. To see whether the glass itself had relaxed, each of r²SCAN's forms was undone and relaxed, which can miss a gain. A form one hop away wasn't, and may include one. It's the end of a hop that was recorded, and others may end lower. In, Ga and Zn count as bonded to O, F or N within 2.65, 2.35 and 2.5 Å, and to Cl within 0.35 more. Two anions are bonded within 2.1 Å, or 2.3 with Cl. A metal's count of O leaves out an added O₂. Its bond to O is broken or made if it passes that length by 0.15 Å on both sides. Coordinates are in Å from the middle of the defect's anions, or from the O that has most of a lone hole, as are a form's distances to the chosen site and to other forms. The film's change leaves out any atom that is added or taken out, with its bonds.", "film's_making": "The film is modelled by 7 cubic, periodic and stoichiometric cells of 174 atoms, with no surface and no hydrogen of their own. A learned potential cooled each from a melt, at 30 K/ps from 1,900 to 700 K, at no pressure. Most compositions were cooled more slowly, but those like this one then tend to crystallise. 1 more of this film's cells was dropped for beginning to crystallise. r²SCAN relaxed the cells to zero pressure, though a cube keeps a shear stress of about 1 GPa, and aged them: it put a vacancy (neutral, and +2) or a proton at each O, or a hydride beside each metal atom, relaxed, undid that and relaxed again, and kept any form that was over 0.04 eV lower with no O–O or metal–metal bond. A wider search can still find lower ones. A sputtered or ALD film isn't made so, and its structure may differ.", "known_errors": "At 30 sites of ten such defects in three compositions, r²SCAN's search was repeated with up to twice the starts and other random shakes. Of their 55 forms, 51 kept their energy within 0.05 eV. The other four differed by 0.3 to 0.5 eV (20 to 35% of r²SCAN's mean gap), two each way, so a search can miss a lower form. In cells four times as large, relaxed again in r²SCAN at the lower cutoff and with no new search, 55 formation energies moved by 0.13 eV, and 39 levels by 0.12 (root mean squares; both about 9% of that gap). Those of charged added O, of two holes and of two trapped electrons moved by up to 0.5. At the same structures, 16 r²SCAN levels differed in VASP by 0.04 eV, and 47 formation energies by 0.08 (root mean squares; 3 and 6% of that gap).", "lab_check": "No energy or level of this defect in an amorphous film was compared with a measurement, so those and their trends with composition are unchecked. In crystals, the enthalpies of making ZnF₂ and GaF₃ from their metals' oxides and F₂, with O₂ given off, were compared with measured ones, at 298 K and with r²SCAN's harmonic modes. HSE06's were 2.5% off (0.05 eV for each F; a root mean square), within our bar of 0.2 eV, r²SCAN's and DD-PBE0's 3%, and HISS's 6%. HSE06's gap of amorphous InGaZnO₄ is 21% under measured ones, and DD-PBE0's and HISS's are 8 to 9% over.", "cell": {"atoms": "In60 Zn12 O102", "side_Å": 13.24, "film's_density_g/cm³": 6.63}, "site": "cell 3, site 164, an O that was chosen at random, apart from its cell's others, though its defect then led to a lower form of the cell", "cell's_gap_eV": {"r²SCAN": 0.95, "HSE06": 1.98, "DD-PBE0": 2.61, "HISS": 2.87, "HSE06, relaxed": 2.04}, "calculated_static_permittivity_in_the_correction": 15.4, "charges": [{"charge": "−1", "starting_structures": "54", "it_is": "a fluoride ion", "its_anions": [{"atom": "F", "its_metals_(and_how_many_O_each_has)": "In at 2.16 Å (5 O), In at 2.40 Å (5 O), In at 2.47 Å (5 O), In at 2.50 Å (5 O)", "Bader_charge_e": -0.81}], "from_the_chosen_site_Å": 4.0, "film's_change": {"furthest_move": "O by 1.76 Å", "move_over_0.5_Å": "4 O", "bonds_broken": "2 In–O", "bonds_made": "2 In–O"}, "atoms_within_3.5_Å_xyz": "F 0.00 0.00 0.00; In 1.64 1.04 -0.94; In -1.76 1.53 -0.56; In -1.62 -1.86 -0.02; In -0.30 -0.06 2.48; O 0.21 2.52 -0.17; O -0.27 -2.02 1.57; O -1.91 1.11 1.59; O 2.77 -0.54 0.23; O -0.51 -2.14 -1.85; O -2.69 -0.34 -0.99; O 1.90 -0.30 -2.53; O -1.10 1.24 -2.75; In 2.05 -2.03 1.79", "its_own_atoms'_wavenumbers_cm⁻¹": [381, 274, 169], "formation_energy_eV": {"r²SCAN": -2.37, "HSE06": -2.23, "DD-PBE0": -2.52, "HISS": -2.86, "HSE06, relaxed": -2.26}, "of_which_the_images'_correction_in_r²SCAN_eV": 0.09, "to_add_for_a_free_energy_eV": {"against": "1 bar of F₂", "100 °C": 0.32}}], "notes": ["Adding this defect and undoing it lowered the cell by 0.51 eV in r²SCAN, so the search began again from the lower cell, in which the chosen O may have moved, and all values are counted from that."], "note_on_the_runs": "A run of rough relaxations has up to four, with the time of all and the steps of the longest.", "run_times": ["rough r²SCAN relaxations of a search, in our DFT code, 32 runs (174 to 175 atoms): 89 to 2,019 s each on 4 vCPUs (AMD EPYC, Intel Xeon).", "relaxations with a learned potential, and not DFT, 2 runs (175 atoms): 7 to 8 s each on one shared H100.", "r²SCAN relaxation and single point, in our DFT code, 4 runs (174 to 175 atoms): 207 to 350 s each on 8 vCPUs (AMD EPYC, AMD EPYC 9755).", "single points in HSE06, DD-PBE0, HISS, with the search for lower states, in our DFT code, 2 runs (174 to 175 atoms): 38 to 40 s each on one H100.", "HSE06 relaxation and single point, in our DFT code, 2 runs (174 to 175 atoms): 24 to 25 s each on one H100.", "r²SCAN force constants by finite differences, in our DFT code, 2 runs (174 to 175 atoms): 210 to 432 s each on 8 vCPUs (AMD EPYC, Intel Xeon).", "the molecule F₂ in each method, with its modes, in our DFT code (2 atoms): 262 s on 8 vCPUs (AMD EPYC 9755).", "rough r²SCAN relaxations of a search, in our DFT code (174 atoms): 53 s on 8 vCPUs (AMD EPYC).", "single points in r²SCAN, HSE06, DD-PBE0, HISS, with the search for lower states, in our DFT code (174 atoms): 146 s on one H100.", "single points in HSE06, with the search for lower states, in our DFT code (174 atoms): 47 s on one H100."]}